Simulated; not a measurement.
{"formula": "Ag2GeSiS4", "space_group": "Pmn2_1", "property": "infrared spectrum", "method": {"name": "r²SCAN, from the harmonic vibrations at Γ and the Born charges", "program": "dft", "known_error": "In our tests of r²SCAN on 200 measured infrared and Raman lines of 41 crystals, half of the frequencies were within 1.6% and nine in ten within 7%, soft ones worst, but no intensity was compared with a measurement."}, "notes": ["By symmetry, the optical modes are 10A2, seen in Raman spectra alone; and 13A1 + 9B1 + 13B2, seen in both Raman and infrared spectra.", "Only a few kinds of bond are examined in naming a mode's motion, so it may also stretch others.", "The lines are at their harmonic, transverse frequencies. Stability away from Γ wasn't calculated. Intensities are areas, averaged over directions and for a mole of the formula as it's written. A relative one has the largest as 100, and is null where symmetry forbids the line. Brackets give the direction of the field that is absorbed. Only the main shares of the kinetic energy are given.", "The remaining notes are on the crystal's structure and ground state.", "r²SCAN puts Cu's and Ag's filled d levels too high, so such a compound's gap is typically 0.6 to 1.1 eV too narrow, and can close."], "values": {"infrared_active_lines": 35, "strongest_line_cm-1": 505, "its_intensity_km_per_mol": 1277, "total_intensity_km_per_mol": 3807, "highest_polar_longitudinal_frequency_cm-1": 548, "lines": [{"frequency_cm-1": 38, "symmetry": "A2", "relative_intensity": null, "raman_active": true, "kinetic_energy": "Ag 87%"}, {"frequency_cm-1": 43, "symmetry": "A1 (∥ c)", "relative_intensity": 0, "raman_active": true, "kinetic_energy": "Ag 83%"}, {"frequency_cm-1": 47, "symmetry": "A2", "relative_intensity": null, "raman_active": true, "kinetic_energy": "Ag 87%"}, {"frequency_cm-1": 48, "symmetry": "B1 (∥ a)", "relative_intensity": 0, "raman_active": true, "kinetic_energy": "Ag 94%"}, {"frequency_cm-1": 52, "symmetry": "B2 (∥ b)", "relative_intensity": 0, "raman_active": true, "kinetic_energy": "Ag 76%"}, {"frequency_cm-1": 57, "symmetry": "A1 (∥ c)", "relative_intensity": 0, "raman_active": true, "kinetic_energy": "Ag 59%, Ge 25%"}, {"frequency_cm-1": 57, "symmetry": "A2", "relative_intensity": null, "raman_active": true, "kinetic_energy": "Ag 64%, S 27%"}, {"frequency_cm-1": 59, "symmetry": "B1 (∥ a)", "relative_intensity": 9, "raman_active": true, "kinetic_energy": "Ag 79%"}, {"frequency_cm-1": 62, "symmetry": "B1 (∥ a)", "relative_intensity": 0, "raman_active": true, "kinetic_energy": "Ge 41%, Ag 40%, S 15%"}, {"frequency_cm-1": 64, "symmetry": "B2 (∥ b)", "relative_intensity": 0, "raman_active": true, "kinetic_energy": "Ag 70%, Ge 16%"}, {"frequency_cm-1": 68, "symmetry": "A2", "relative_intensity": null, "raman_active": true, "kinetic_energy": "Ge 76%, Ag 20%", "motion": "stretches Ge–S"}, {"frequency_cm-1": 84, "symmetry": "A2", "relative_intensity": null, "raman_active": true, "kinetic_energy": "S 57%, Ag 18%"}, {"frequency_cm-1": 86, "symmetry": "B2 (∥ b)", "relative_intensity": 0, "raman_active": true, "kinetic_energy": "Ge 57%, Ag 23%, S 17%"}, {"frequency_cm-1": 87, "symmetry": "A1 (∥ c)", "relative_intensity": 0, "raman_active": true, "kinetic_energy": "Ge 43%, Ag 32%, S 17%"}, {"frequency_cm-1": 87, "symmetry": "B1 (∥ a)", "relative_intensity": 56, "raman_active": true, "kinetic_energy": "S 49%, Ge 31%, Ag 15%", "motion": "stretches Ge–S"}, {"frequency_cm-1": 97, "symmetry": "B2 (∥ b)", "relative_intensity": 2, "raman_active": true, "kinetic_energy": "Ag 54%, Ge 25%, S 15%"}, {"frequency_cm-1": 98, "symmetry": "A1 (∥ c)", "relative_intensity": 0, "raman_active": true, "kinetic_energy": "Ge 44%, Ag 43%"}, {"frequency_cm-1": 142, "symmetry": "B2 (∥ b)", "relative_intensity": 4, "raman_active": true, "kinetic_energy": "S 51%, Ge 25%"}, {"frequency_cm-1": 146, "symmetry": "A1 (∥ c)", "relative_intensity": 0, "raman_active": true, "kinetic_energy": "S 62%, Ag 18%, Si 15%", "motion": "stretches Ag–S"}, {"frequency_cm-1": 167, "symmetry": "A1 (∥ c)", "relative_intensity": 13, "raman_active": true, "kinetic_energy": "S 49%, Ge 26%"}, {"frequency_cm-1": 178, "symmetry": "A2", "relative_intensity": null, "raman_active": true, "kinetic_energy": "S 87%", "motion": "turns SiS₄ groups"}, {"frequency_cm-1": 184, "symmetry": "B2 (∥ b)", "relative_intensity": 0, "raman_active": true, "kinetic_energy": "S 56%, Si 17%", "motion": "shifts SiS₄ groups"}, {"frequency_cm-1": 198, "symmetry": "B1 (∥ a)", "relative_intensity": 2, "raman_active": true, "kinetic_energy": "S 80%", "motion": "turns SiS₄ groups"}, {"frequency_cm-1": 211, "symmetry": "B1 (∥ a)", "relative_intensity": 0, "raman_active": true, "kinetic_energy": "S 99%", "motion": "turns SiS₄ groups"}, {"frequency_cm-1": 214, "symmetry": "A2", "relative_intensity": null, "raman_active": true, "kinetic_energy": "S 86%", "motion": "turns SiS₄ groups"}, {"frequency_cm-1": 216, "symmetry": "A1 (∥ c)", "relative_intensity": 0, "raman_active": true, "kinetic_energy": "S 93%", "motion": "bends SiS₄ groups"}, {"frequency_cm-1": 223, "symmetry": "B2 (∥ b)", "relative_intensity": 0, "raman_active": true, "kinetic_energy": "S 85%", "motion": "bends SiS₄ groups"}, {"frequency_cm-1": 227, "symmetry": "A2", "relative_intensity": null, "raman_active": true, "kinetic_energy": "S 94%", "motion": "bends SiS₄ groups"}, {"frequency_cm-1": 241, "symmetry": "B2 (∥ b)", "relative_intensity": 0, "raman_active": true, "kinetic_energy": "S 75%, Ge 17%", "motion": "turns SiS₄ groups"}, {"frequency_cm-1": 246, "symmetry": "A1 (∥ c)", "relative_intensity": 0, "raman_active": true, "kinetic_energy": "S 70%, Ge 19%", "motion": "stretches Ge–S"}, {"frequency_cm-1": 247, "symmetry": "B1 (∥ a)", "relative_intensity": 0, "raman_active": true, "kinetic_energy": "S 84%", "motion": "bends SiS₄ groups"}, {"frequency_cm-1": 256, "symmetry": "B1 (∥ a)", "relative_intensity": 0, "raman_active": true, "kinetic_energy": "S 92%", "motion": "bends SiS₄ groups"}, {"frequency_cm-1": 264, "symmetry": "A1 (∥ c)", "relative_intensity": 15, "raman_active": true, "kinetic_energy": "S 82%", "motion": "bends SiS₄ groups"}, {"frequency_cm-1": 271, "symmetry": "B2 (∥ b)", "relative_intensity": 0, "raman_active": true, "kinetic_energy": "S 88%", "motion": "bends SiS₄ groups"}, {"frequency_cm-1": 273, "symmetry": "A2", "relative_intensity": null, "raman_active": true, "kinetic_energy": "S 88%", "motion": "bends SiS₄ groups"}, {"frequency_cm-1": 299, "symmetry": "B2 (∥ b)", "relative_intensity": 7, "raman_active": true, "kinetic_energy": "S 83%, Ge 16%", "motion": "bends SiS₄ groups"}, {"frequency_cm-1": 299, "symmetry": "A1 (∥ c)", "relative_intensity": 2, "raman_active": true, "kinetic_energy": "S 84%", "motion": "bends SiS₄ groups"}, {"frequency_cm-1": 384, "symmetry": "A1 (∥ c)", "relative_intensity": 0, "raman_active": true, "kinetic_energy": "S 95%", "motion": "stretches Si–S symmetrically"}, {"frequency_cm-1": 385, "symmetry": "B2 (∥ b)", "relative_intensity": 1, "raman_active": true, "kinetic_energy": "S 97%", "motion": "stretches Si–S symmetrically"}, {"frequency_cm-1": 457, "symmetry": "A1 (∥ c)", "relative_intensity": 48, "raman_active": true, "kinetic_energy": "Si 56%, S 44%", "motion": "stretches Si–S antisymmetrically"}, {"frequency_cm-1": 463, "symmetry": "B2 (∥ b)", "relative_intensity": 0, "raman_active": true, "kinetic_energy": "Si 60%, S 40%", "motion": "stretches Si–S antisymmetrically"}, {"frequency_cm-1": 490, "symmetry": "A1 (∥ c)", "relative_intensity": 0, "raman_active": true, "kinetic_energy": "Si 61%, S 39%", "motion": "stretches Si–S antisymmetrically"}, {"frequency_cm-1": 505, "symmetry": "B1 (∥ a)", "relative_intensity": 100, "raman_active": true, "kinetic_energy": "Si 67%, S 33%", "motion": "stretches Si–S antisymmetrically"}, {"frequency_cm-1": 509, "symmetry": "B2 (∥ b)", "relative_intensity": 35, "raman_active": true, "kinetic_energy": "Si 63%, S 37%", "motion": "stretches Si–S antisymmetrically"}, {"frequency_cm-1": 524, "symmetry": "A2", "relative_intensity": null, "raman_active": true, "kinetic_energy": "Si 66%, S 33%", "motion": "stretches Si–S antisymmetrically"}]}, "structure": {"cell": {"a": 8.786, "b": 6.511, "c": 6.09}, "sites": [["Ag", "4b", 0.2518, 0.1948, 0], ["Ge", "2a", 0, 0.2856, 0.4673], ["Si", "2a", 0, 0.6555, 0.9978], ["S", "2a", 0, 0.3481, 0.8667], ["S", "2a", 0, 0.6392, 0.3556], ["S", "4b", 0.2039, 0.8063, 0.9109]], "relaxed_in": "r²SCAN", "starting_structure": "a calculated one from the Alexandria database"}, "ground_state": {"method": "r²SCAN", "program": "dft", "energy_above_hull_meV_per_atom": 40, "magnetic_order": "none"}, "notes_on_the_results": {"notes": ["The Born charges, as means over directions and each element's atoms, are 1.03 for Ag, 3.09 for Ge, 3.18 for Si and −2.08 for S. A line's dipole needn't follow from the mean Born charges, since their principal values run from 1.77 to 4.81 for Ge, from 2.42 to 4.04 for Si and from −4.52 to −0.92 for S."]}, "run_times": {"this_property": ["r²SCAN DFPT Γ-point phonons, permittivity and Born charges with their ground state (16 atoms, 54 k-points, 567-point k-mesh for the density and further k-points of its own for the field's response): 2.6 min on 16 vCPUs (AMD EPYC)."]}}